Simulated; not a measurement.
{"formula": "Co", "space_group": "P6_3/mmc", "property": "a calculation that gave no result", "of": {"calculation": "a search for hops corrected by DFT", "settings": {"ion": "Co", "by": "interstitial", "directions": 1}}, "method": {"name": "a search for hops corrected by DFT, for the crystal as relaxed in r²SCAN", "program": "UPET 0.3.1, and the DFT code"}, "notes": ["The remaining notes are on the crystal's structure and ground state.", "A real form can lie above another if it is made at high pressure or temperature. DFT can also misrank two forms, as r²SCAN puts rutile above anatase, and hcp Co above bcc.", "r²SCAN can give a metal moments that are too large, or that the real one lacks, and can choose the wrong order."], "structure": {"cell": {"a": 2.471, "c": 4.018}, "sites": [["Co", "2c", "1/3", "2/3", 0.25]], "relaxed_in": "r²SCAN", "starting_structure": "a measured one from the Crystallography Open Database"}, "ground_state": {"method": "r²SCAN", "program": "dft", "energy_above_hull_meV_per_atom": 34, "magnetic_order": "ferromagnetic"}, "notes_on_the_results": {"notes": ["No barrier is given for interstitial Co, since DFT didn't settle the saddle in 10 steps from the learned potential's structure. The search ran in the learned potential PET-OMat, in a supercell of 48 atoms that repeats every 8.6 Å, with the crystal's lattice held. The interstitial is neutral, since the crystal is a metal. As the potential relaxes it in this supercell, without DFT, the interstitial can rest in several forms. Form A is a pair of Co atoms 2.01 Å apart that share one Co site. Form B, which is 0.04 eV higher, is at (0.51, 0.25, 0.08), with 4 Co at 2.03 to 2.17 Å. In r²SCAN, form B is the lowest, and form A is 0.12 eV higher. Energies are counted from the interstitial's lowest form, and the potential's values, in the same supercell, are in brackets. Those, and the lengths of the hops, come from structures that the potential relaxed and DFT didn't. The interstitial's hops calculated in r²SCAN are one from form A to form A, in which 2 atoms move together, by 0.94 and 0.94 Å, with its saddle at 0.07 eV (0.08); one from form A to form A, of 0.90 Å, at 0.26 eV (0.09); one from form B to form A, of 0.94 Å, at 0.81 eV (0.04). DFT's steps broke off before they had settled the saddle at 0.81 eV, so that energy is only the last step's, and is no result. The potential's own energies, on structures that it relaxed and DFT didn't, give 0.08 eV in this supercell. Taken as they stand, DFT's give a path in all three directions at 0.26 eV. That figure comes from a run that broke down, so it is no result. For such a defect a potential can be much farther from DFT than for a simple ion in a salt. In the supercell the potential has 0.09 eV for the saddle that limits its own easiest path, and on the same structures, with no atom moved, a second potential, MACE-MPA-0, has 0.02 eV.", "The remaining notes are on the crystal's structure and ground state.", "The crystal lies 34 meV per atom above another structure of this formula, one from the Materials Project in space group Im-3m."]}, "run_times": {"this_calculation": ["The learned potential PET-OMat, relaxations and nudged elastic bands for an interstitial's hops (49 atoms, at least 10 paths, minima and saddles relaxed again with 289 atoms): 8.4 min on 16 vCPUs (Intel Xeon).", "The learned potential PET-OMat, finite-difference Hessian to precondition DFT's steps, 5 runs (49 atoms): 19 to 36 s each on 4 vCPUs, summing to 2.2 min.", "r²SCAN single point, 24 runs (49 atoms, 100 k-points, spin-polarised): 17 to 54 min each on 16 vCPUs, summing to 14 h.", "Together these used 225 vCPU-hours."]}}